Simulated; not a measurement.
{"formula": "HfRhCu2", "space_group": "I4/mmm", "property": "relaxed structure and formation energy", "method": {"name": "r²SCAN", "program": "dft", "known_error": "On alloys and other crystals with few anions or none in our tests, it missed measured formation enthalpies by 0.05 eV per atom and volumes by 1.5% on average. Its competing phases and elements may have used any of our builds. Put on one zero, their energies agreed within 0.13 meV per atom in nine of ten, but about one magnetic run in fifty ended in another state."}, "notes": ["A learned potential took the relaxation's first steps, and DFT finished it. No distortion of lower symmetry was looked for, except any that an order of spins or orbitals brings, so the crystal may be unstable against one.", "The values with spin–orbit coupling rest on a further run, with no atom moved. All the others leave it out.", "The hull is built from a list of measured and predicted phases of these elements, in the same method. Most of those were relaxed by a learned potential and then loosely by DFT, which in a few left the potential's cell as it was.", "In our tests the cohesive energies of 22 transition metals missed by 0.4 eV per atom on average, and a compound carries its elements' errors in proportion.", "The states at the Fermi level are averaged over about 0.1 eV.", "The formation energy is relative to hcp Hf, fcc Rh and fcc Cu.", "Our list of phases has no other structure of this formula, so none was compared."], "values": {"formation_energy_eV_per_atom": -0.478, "energy_above_hull_meV_per_atom": 0, "cohesive_energy_eV_per_atom": 5.38, "band_gap_eV": 0.0, "states_at_fermi_level_per_eV_per_atom": 0.32, "unenhanced_sommerfeld_coefficient_mJ_per_K2_per_mol_of_atoms": 0.76, "density_g_per_cm3": 11.93, "volume_Å3_per_atom": 14.22, "magnetic_order": "none", "formation_energy_with_spin_orbit_eV_per_atom": -0.481, "band_gap_with_spin_orbit_eV": 0.0, "states_at_fermi_level_with_spin_orbit_per_eV_per_atom": 0.31, "dimensions_of_bonding": 3, "is_polar": false, "nearest_neighbours_Å": {"Cu–Cu": 2.63, "Hf–Rh": 2.63}, "neighbours": {"Hf": "4 Rh at 2.63 Å and 8 Cu at 2.77 Å [cuboctahedron]", "Rh": "4 Hf at 2.63 Å and 8 Cu at 2.77 Å [cuboctahedron]", "Cu": "4 Cu at 2.63 Å, 4 Hf at 2.77 Å and 4 Rh at 2.77 Å [cuboctahedron]"}, "shortest_distances_of_other_pairs_Å": {"Hf–Hf": 3.72, "Rh–Rh": 3.72}, "lowest_mixture_of_other_formulas": [{"formula": "HfRh", "space_group": "Cmcm", "share_of_atoms": 0.5, "formation_energy_eV_per_atom": -0.946, "structure_is_by_analogy": true}, {"formula": "Cu", "share_of_atoms": 0.5}], "energy_above_that_mixture_meV_per_atom": -5}, "structure": {"cell": {"a": 3.721, "c": 8.217}, "sites": [["Hf", "2a", 0, 0, 0], ["Rh", "2b", 0, 0, 0.5], ["Cu", "4d", 0, 0.5, 0.25]], "relaxed_in": "r²SCAN", "before_relaxation": {"source": "a calculated one from the Alexandria database", "space_group": "I4/mmm", "cell": {"a": 3.749, "c": 8.324}, "sites": [["Hf", "2a", 0, 0, 0], ["Rh", "2b", 0, 0, 0.5], ["Cu", "4d", 0, 0.5, 0.25]]}}, "notes_on_the_results": {"notes": ["The relaxed crystal is itself among the listed phases, one from Alexandria.", "No lower state came from starting with parallel spins."]}, "run_times": {"relaxation_and_ground_state": ["The learned potential PET-MAD, first guess at the structure, which DFT may not use (4 atoms): 10 s on 4 vCPUs (AMD EPYC).", "r²SCAN single point, 4 runs (4 atoms): from 6 s (147 k-points, spin-polarised) to 8 s (600 k-points, spin-polarised, light settings) on 4 vCPUs (AMD EPYC), summing to 27 s.", "r²SCAN relaxation (4 atoms, 800 k-points, 6 steps): 14 s on 4 vCPUs (AMD EPYC).", "r²SCAN relaxation (4 atoms, 3,888 k-points, 4 steps): 9 s on 16 vCPUs (AMD EPYC).", "r²SCAN single point with band energies (4 atoms, 864 k-points, bands at 336 k-points): 17 s on 4 vCPUs (AMD EPYC).", "r²SCAN single point with density of states (4 atoms, 3,087 k-points): 16 s on 4 vCPUs (AMD EPYC).", "r²SCAN+SOC single point with density of states (4 atoms, 3,087 k-points): 20 s on 16 vCPUs (AMD EPYC).", "Together these used 13 vCPU-minutes."]}}